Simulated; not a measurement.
{"formula": "MoF3", "space_group": "R-3c", "property": "magnetic ground state among collinear orders", "method": {"name": "r²SCAN+U (U = 2.7 eV on Mo)", "program": "dft", "known_error": "On oxides and halides with a U in our tests, it told rightly whether a magnet has a net moment or is an antiferromagnet in 158 of 184, missed measured ordered moments by 0.3 μB on average, and gave an order to 10 of 11 that really have none."}, "notes": ["The moments are spins alone, and a site's is that within a sphere whose radius is about 0.4 of its atom's shortest bond. That holds only a third to three quarters of a 4d or 5d ion's spin.", "The gap in r²SCAN+U may be too narrow, but a U on Mo or W can also open a gap in a crystal that is really a metal."], "caution": "Some of these results are doubtful; see the notes after them.", "structure": {"cell": {"a": 5.188, "c": 14.615}, "sites": [["Mo", "6b", 0, 0, 0], ["F", "18e", 0.3594, 0, 0.25]], "relaxed_in": "r²SCAN+U (U = 2.7 eV on Mo)", "starting_structure": "a measured one from the Crystallography Open Database"}, "values": {"magnetic_order": "antiferromagnetic", "kind_of_order_is_decided_in_this_method": true, "net_moment_μB_per_formula_unit": 0.0, "site_moments_μB": {"Mo": [1.75, -1.75]}, "list_of_orders": [{"order": "the ground state's order (spins opposed in all of the Mo–Mo pairs at 3.84 Å and none at 5.16 Å)", "energy_meV_per_magnetic_atom": -9.7}, {"order": "spins opposed in 2/3 of the Mo–Mo pairs at 3.84 Å and 2/3 at 5.16 Å", "energy_meV_per_magnetic_atom": -6.3}, {"order": "spins opposed in half of the Mo–Mo pairs at 3.84 Å and none at 5.16 Å", "energy_meV_per_magnetic_atom": -4.6}, {"order": "spins opposed in half of the Mo–Mo pairs at 3.84 Å and 2/3 at 5.16 Å", "energy_meV_per_magnetic_atom": -4.5}, {"order": "parallel spins", "energy_meV_per_magnetic_atom": 0}]}, "measured": ["The measured magnetic order is antiferromagnetic, in a G-type pattern, at low temperature (quoted by Li et al., Journal of Solid State Chemistry, 2015).", "A real order can be non-collinear, or repeat over a longer distance than any of the few arrangements that are calculated."], "ground_state": {"method": "r²SCAN+U", "program": "dft", "energy_above_hull_meV_per_atom": 0}, "notes_on_the_results": {"notes": ["By their coarse meshes of k-points, the list's energies can be several meV off.", "Spins are opposed in all of the Mo–Mo pairs at 3.86 Å and in none at 5.19 Å. The spins form alternating (001) layers, 2.4 Å apart.", "This is the lowest state found from seven collinear starts. The list's distances and energies, per Mo, are from rougher runs with fewer k-points, on the structure relaxed from parallel spins. With the two compared states relaxed and with the full k-points, this state lies 11.7 meV per Mo below parallel spins. The list leaves out further states, from −3.0 up."]}}